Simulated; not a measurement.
{"material": "amorphous SiO₂/largely crystalline HfO₂ with an oxide layer of 75% Pm and 25% Sn", "family": "dipole layers between amorphous silica and largely crystalline hafnia", "design": {"dopant": "Sn", "codopant": "Pm", "share": 75}, "added_cations_1e14_per_cm2": {"Pm": 5.44, "Sn": 1.81}, "method": "Learned potentials made this structure. NEP89 quenched the two films, and PET-MAD relaxed them, and then, with every mass set to 25 u, melted the middle of the stack at 5000 K, held it at 3200 K for 4.5 ps, cooled it to 1400 K in 9 ps and then to 100 K, and relaxed it. r²SCAN in our DFT code at 500 eV (PAW, Γ point, dipole correction) then relaxed it for up to 12 steps, towards 0.12 eV/Å. Atoms tagged 0 stayed where the potentials put them, and those tagged 2 moved as one body. The undoped stacks' and crystalline oxides' values were calculated beforehand in our DFT code, with the same PAW files. A threshold shift is the vacuum step of a blank, which is the same stack with a layer of HfO₂, less this stack's. The learned potential is poor for open 4f shells, so it melted La in place of Pm, and only the DFT relaxation tells the two apart. There Pm is trivalent, with its 4f electrons held in the core, so their levels are left out of the gap.", "check_against_measurements": "This method missed its check: for six elements, differences between mean shifts were 0.32 V off, where 0.25 was allowed and predicting no change gives 0.44. That supports a large change's direction, and not its size. The other quantities are unchecked. No measured shift was compared for Pm. No measured shift was compared for Sn.", "limits": "There is no silicon channel, gate metal or fixed charge, and the layer was put at the interface by hand. The potentials have no explicit long-range electrostatics. PET-MAD's energies favour large dipoles more than r²SCAN's do, so it probably exaggerates differences between layers. The slab's free faces can set its gap. The melt's height is fixed by an assumed volume for each oxide, which the added thickness mostly repeats.", "note": "This is one small glass. Its step scatters from glass to glass by 0.6 to 1.2 V, depending on the layer, so only the mean of many is a prediction. A state's shares are as our DFT code divides it among the atoms, and another division would give other shares.", "caution": "Some of these results are doubtful; see the notes after them.", "zero_of_the_shifts": "The blank only adds HfO₂ to HfO₂, which should shift nothing, yet its vacuum step lies 0.26 ± 0.05 V from that of the stack with no layer, for an unknown cause. So the zero of these shifts is unsure by about that much, and those from the blank were mostly more negative than the measured ones.", "threshold_shift_of_all_cells_V": {"mean": -0.425, "standard_error": 0.08, "cells": 123, "mean_from_the_stack_with_no_layer": -0.168}, "r2SCAN": {"vacuum_step_hafnia_less_silica_eV": 0.119, "slab_gap_eV": 3.056, "highest_filled_state_shares": {"O": 0.95, "Si": 0.01, "Hf": 0.03, "Sn": 0.0, "Pm": 0.01}, "lowest_empty_state_shares": {"O": 0.58, "Si": 0.07, "Hf": 0.0, "Sn": 0.32, "Pm": 0.03}, "threshold_shift_V": -0.573, "largest_force_left_eV_per_angstrom": 0.088, "dopants": {"Pm": {"effective_coordination_number": 5.35, "oxygen_bond_angstrom": 2.364, "share_of_its_oxygens_on_Si": 0.44, "share_of_its_oxygens_on_Hf": 0.52}, "Sn": {"effective_coordination_number": 4.43, "oxygen_bond_angstrom": 1.996, "share_of_its_oxygens_on_Si": 0.44, "share_of_its_oxygens_on_Hf": 0.33}}, "Si_O_Si_bridges": 42, "oxygens_on_one_Si": 12, "O_O_bonds": 0}, "structure_from_the_learned_potentials": {"cell_angstrom": [10.5, 10.5, 30.0], "elements": "O O Si Si Si O O O Si O O Si O O Si O Si O Si Si O O O O O Si O Si O O O O Si O Si Si O O Si O O O O Si O O O O O O Si O O Si O O O O O O Si O Si O Si Si O O O Si Si O O O O O O O Hf O O Hf O Hf O Hf Hf O Hf O Hf Hf O O Hf O O O Hf O O O O O O Hf O O Hf O O Hf O O Hf O Hf O Hf O Hf Hf Hf O Hf O Hf O O O Hf O O O O O O O O O Hf O O Hf O Sn O Pm O O O O O Pm O O O O Pm O Sn O Pm Pm Pm", "tags": "111000111001100110111010000111100000001000100111101011110011111010111000221111211121221112211211222122211221112111112111122122111212121122111112111111111111111111111", "positions_angstrom": [[3.735, 0.157, 10.423], [9.696, 0.792, 10.734], [0.798, 6.406, 11.363], [5.177, 0.056, 7.086], [10.236, 8.836, 7.472], [8.065, 0.122, 8.785], [1.995, 2.169, 10.675], [9.651, 9.724, 16.058], [6.65, 1.002, 12.57], [1.141, 4.42, 7.865], [4.697, 5.555, 5.905], [8.471, 6.069, 12.474], [10.27, 2.417, 12.728], [2.021, 5.082, 5.5], [1.091, 3.98, 6.299], [1.432, 5.152, 12.208], [1.478, 9.08, 13.12], [6.965, 6.523, 7.048], [9.114, 10.074, 9.864], [4.647, 3.998, 9.425], [1.216, 6.317, 9.783], [5.476, 10.496, 8.649], [7.822, 7.0, 9.365], [4.266, 1.364, 6.687], [8.49, 2.088, 7.056], [3.159, 6.142, 6.031], [2.283, 10.496, 5.715], [5.311, 10.213, 10.195], [9.686, 6.263, 11.408], [1.25, 7.8, 12.099], [5.799, 8.66, 10.472], [9.384, 10.019, 6.676], [2.674, 8.983, 6.229], [4.204, 9.258, 6.806], [2.622, 1.268, 6.699], [8.585, 3.684, 6.712], [8.774, 4.814, 7.893], [2.877, 6.382, 7.618], [2.999, 1.427, 9.65], [6.706, 0.15, 6.479], [2.934, 7.616, 5.347], [1.292, 8.655, 7.06], [1.634, 0.479, 15.796], [8.154, 0.487, 7.207], [1.854, 2.555, 6.12], [8.354, 9.092, 10.886], [3.233, 4.773, 9.596], [5.662, 0.149, 13.482], [5.576, 4.078, 10.744], [9.471, 7.399, 7.279], [6.211, 4.108, 12.211], [7.084, 4.106, 6.121], [7.87, 0.21, 17.954], [9.803, 0.916, 12.348], [6.328, 0.692, 11.016], [3.017, 9.461, 13.343], [10.009, 3.853, 5.866], [5.543, 4.683, 8.269], [1.244, 8.606, 17.154], [4.221, 8.959, 17.144], [7.272, 7.919, 10.597], [5.341, 5.13, 13.092], [0.8, 9.63, 15.921], [2.164, 1.002, 8.259], [4.818, 5.367, 14.645], [2.068, 5.464, 8.681], [0.977, 8.581, 14.62], [4.203, 2.454, 9.22], [7.78, 4.558, 12.289], [8.352, 6.4, 7.911], [6.032, 5.204, 6.795], [10.206, 9.215, 9.052], [9.329, 3.216, 23.008], [1.823, 10.077, 22.39], [6.674, 2.174, 15.961], [3.307, 8.044, 20.809], [7.254, 7.063, 11.976], [5.897, 6.404, 15.388], [3.265, 8.477, 22.838], [0.414, 8.55, 20.265], [7.604, 4.235, 21.107], [5.958, 9.721, 17.94], [9.907, 8.56, 24.653], [5.724, 3.481, 21.554], [1.853, 1.482, 24.314], [3.034, 1.44, 22.652], [5.7, 2.923, 17.557], [4.882, 5.55, 21.74], [6.277, 6.316, 17.471], [4.082, 3.259, 22.804], [8.64, 1.298, 22.804], [0.725, 10.488, 20.637], [7.758, 0.464, 20.738], [6.764, 4.633, 23.549], [5.934, 10.47, 21.722], [2.569, 2.858, 13.857], [9.72, 6.91, 22.767], [7.166, 7.624, 24.579], [5.891, 6.497, 23.628], [2.525, 10.291, 19.277], [9.834, 10.052, 22.513], [1.458, 3.432, 22.515], [1.934, 8.528, 24.468], [6.687, 1.975, 22.457], [6.249, 2.589, 12.852], [0.58, 6.803, 24.228], [1.677, 6.692, 22.529], [4.614, 1.371, 21.042], [5.474, 7.21, 20.59], [2.04, 3.13, 18.901], [1.846, 4.908, 24.537], [3.529, 1.644, 19.268], [9.996, 1.696, 21.084], [8.258, 0.784, 12.985], [8.651, 1.524, 19.35], [6.814, 6.137, 19.472], [8.673, 5.12, 22.769], [9.873, 3.291, 18.97], [0.798, 3.326, 20.529], [5.831, 9.185, 19.974], [0.75, 6.575, 20.539], [2.977, 5.053, 22.829], [0.465, 3.265, 24.209], [7.167, 8.1, 17.65], [8.336, 8.42, 23.174], [9.849, 1.3, 24.496], [2.887, 8.396, 18.658], [10.06, 4.934, 21.061], [7.818, 5.071, 17.255], [7.333, 10.214, 23.172], [3.209, 4.963, 18.682], [9.87, 5.091, 24.549], [1.873, 6.643, 18.838], [5.35, 8.268, 22.391], [7.35, 6.91, 22.064], [5.373, 1.047, 18.512], [3.895, 6.644, 23.89], [4.261, 10.401, 23.076], [4.97, 4.79, 17.611], [4.447, 6.912, 18.778], [8.44, 4.824, 19.34], [4.566, 3.49, 19.696], [2.231, 4.98, 20.691], [0.641, 10.15, 24.102], [9.672, 6.458, 19.142], [1.532, 3.185, 12.288], [4.873, 3.888, 15.252], [1.063, 2.692, 16.684], [6.42, 9.955, 15.858], [10.281, 0.344, 18.88], [2.051, 1.637, 20.87], [7.293, 2.97, 18.824], [9.375, 2.048, 15.864], [8.4, 4.096, 15.104], [2.301, 4.834, 16.934], [0.394, 10.291, 12.795], [0.063, 4.385, 15.489], [3.524, 6.355, 14.565], [4.83, 8.616, 14.603], [8.96, 6.145, 13.975], [8.064, 0.609, 15.964], [3.722, 2.194, 17.169], [9.408, 8.617, 18.278], [1.329, 6.182, 15.431], [4.195, 1.722, 14.837]]}, "structure_after_r2SCAN": {"cell_angstrom": [10.5, 10.5, 30.0], "elements": "O O Si Si Si O O O Si O O Si O O Si O Si O Si Si O O O O O Si O Si O O O O Si O Si Si O O Si O O O O Si O O O O O O Si O O Si O O O O O O Si O Si O Si Si O O O Si Si O O O O O O O Hf O O Hf O Hf O Hf Hf O Hf O Hf Hf O O Hf O O O Hf O O O O O O Hf O O Hf O O Hf O O Hf O Hf O Hf O Hf Hf Hf O Hf O Hf O O O Hf O O O O O O O O O Hf O O Hf O Sn O Pm O O O O O Pm O O O O Pm O Sn O Pm Pm Pm", "tags": "111000111001100110111010000111100000001000100111101011110011111010111000221111211121221112211211222122211221112111112111122122111212121122111112111111111111111111111", "positions_angstrom": [[3.714, 0.101, 10.401], [9.618, 0.702, 10.789], [0.707, 6.244, 11.342], [5.177, 0.056, 7.086], [10.236, 8.836, 7.472], [8.065, 0.122, 8.785], [1.986, 2.106, 10.752], [9.506, 9.3, 15.902], [6.537, 0.834, 12.562], [1.141, 4.42, 7.865], [4.697, 5.555, 5.905], [8.399, 5.914, 12.525], [10.088, 2.267, 12.768], [2.021, 5.082, 5.5], [1.091, 3.98, 6.299], [1.37, 4.989, 12.174], [1.38, 8.88, 13.07], [6.965, 6.523, 7.048], [9.07, 10.011, 9.871], [4.638, 3.963, 9.4], [1.14, 6.233, 9.764], [5.476, 10.496, 8.649], [7.818, 6.939, 9.365], [4.266, 1.364, 6.687], [8.49, 2.088, 7.056], [3.159, 6.142, 6.031], [2.283, 10.496, 5.715], [5.276, 10.12, 10.173], [9.602, 6.034, 11.426], [1.135, 7.67, 11.985], [5.764, 8.557, 10.418], [9.384, 10.019, 6.676], [2.674, 8.983, 6.229], [4.204, 9.258, 6.806], [2.622, 1.268, 6.699], [8.585, 3.684, 6.712], [8.774, 4.814, 7.893], [2.877, 6.382, 7.618], [2.967, 1.399, 9.678], [6.706, 0.15, 6.479], [2.934, 7.616, 5.347], [1.292, 8.655, 7.06], [1.461, 0.098, 15.77], [8.154, 0.487, 7.207], [1.854, 2.555, 6.12], [8.316, 8.997, 10.866], [3.248, 4.78, 9.581], [5.494, -0.017, 13.404], [5.655, 3.936, 10.645], [9.471, 7.399, 7.279], [6.114, 3.962, 12.17], [7.084, 4.106, 6.121], [7.781, -0.182, 17.727], [9.686, 0.74, 12.404], [6.327, 0.553, 10.992], [2.908, 9.283, 13.281], [10.009, 3.853, 5.866], [5.543, 4.683, 8.269], [1.061, 8.139, 17.0], [4.14, 8.59, 16.91], [7.237, 7.82, 10.604], [5.132, 5.026, 12.867], [0.654, 9.242, 15.821], [2.164, 1.002, 8.259], [4.643, 5.216, 14.439], [2.068, 5.464, 8.681], [0.898, 8.235, 14.506], [4.144, 2.435, 9.204], [7.672, 4.4, 12.402], [8.352, 6.4, 7.911], [6.032, 5.204, 6.795], [10.206, 9.215, 9.052], [9.227, 2.759, 22.741], [1.722, 9.62, 22.123], [6.595, 1.839, 15.709], [3.199, 7.605, 20.548], [7.226, 6.937, 11.965], [5.691, 6.263, 15.197], [3.164, 8.02, 22.571], [0.309, 8.1, 20.007], [7.519, 3.778, 20.847], [5.914, 9.318, 17.725], [9.806, 8.103, 24.386], [5.633, 3.022, 21.309], [1.752, 1.025, 24.048], [2.933, 0.983, 22.385], [5.671, 2.537, 17.38], [4.79, 5.103, 21.471], [6.226, 5.921, 17.218], [3.981, 2.802, 22.537], [8.539, 0.84, 22.537], [0.648, 10.04, 20.375], [7.673, 0.037, 20.493], [6.663, 4.176, 23.282], [5.83, 10.029, 21.471], [2.311, 2.503, 13.952], [9.618, 6.453, 22.5], [7.065, 7.166, 24.312], [5.789, 6.04, 23.361], [2.433, 9.85, 19.04], [9.732, 9.594, 22.246], [1.357, 2.975, 22.248], [1.833, 8.071, 24.201], [6.577, 1.517, 22.21], [6.111, 2.428, 12.796], [0.479, 6.346, 23.961], [1.576, 6.235, 22.262], [4.509, 0.922, 20.771], [5.412, 6.757, 20.334], [1.947, 2.67, 18.565], [1.745, 4.45, 24.27], [3.43, 1.203, 18.976], [9.925, 1.257, 20.827], [8.129, 0.586, 13.042], [8.595, 1.099, 19.119], [6.735, 5.672, 19.211], [8.572, 4.663, 22.502], [9.79, 2.855, 18.718], [0.725, 2.881, 20.237], [5.728, 8.753, 19.732], [0.643, 6.132, 20.254], [2.876, 4.596, 22.562], [0.364, 2.808, 23.942], [7.128, 7.687, 17.509], [8.235, 7.963, 22.908], [9.748, 0.843, 24.229], [2.811, 7.959, 18.455], [9.956, 4.498, 20.777], [7.721, 4.623, 16.949], [7.232, 9.756, 22.905], [3.139, 4.535, 18.416], [9.768, 4.634, 24.282], [1.81, 6.207, 18.584], [5.249, 7.811, 22.124], [7.249, 6.464, 21.783], [5.283, 0.637, 18.254], [3.794, 6.186, 23.623], [4.16, 9.944, 22.809], [4.922, 4.389, 17.379], [4.383, 6.501, 18.517], [8.375, 4.397, 19.099], [4.472, 3.041, 19.42], [2.132, 4.517, 20.404], [0.54, 9.693, 23.835], [9.59, 6.045, 18.826], [1.362, 3.035, 12.385], [4.789, 3.72, 14.96], [1.089, 2.356, 16.305], [6.374, 9.549, 15.655], [10.173, -0.142, 18.649], [1.969, 1.213, 20.589], [7.23, 2.545, 18.61], [9.32, 1.693, 15.705], [8.425, 3.717, 14.925], [2.249, 4.464, 16.672], [0.268, 10.107, 12.836], [0.066, 4.036, 15.137], [3.31, 6.152, 14.432], [4.637, 8.406, 14.576], [8.888, 5.955, 14.025], [7.994, 0.252, 15.745], [3.696, 1.817, 16.852], [9.314, 8.242, 18.077], [1.206, 5.894, 15.348], [4.23, 1.6, 14.639]]}, "notes_on_the_results": {"known_limit": "Where our DFT code holds a lanthanide's 4f shell in the core, it uses pslibrary's PAW files with an added f projector. That projector was set by agreement with VASP, so a repeat in VASP isn't wholly independent. "}, "run_times": ["melt and quench of 2 cells with the learned potential PET-MAD, 64 runs (165 atoms): 2,199 to 6,314 s each on 4 vCPUs (AMD EPYC, Intel Xeon).", "r²SCAN relaxation in our DFT code, 126 runs (165 atoms): 157 to 1,215 s each on 16 vCPUs (AMD EPYC, Intel Xeon).", "HSE06 single point in our DFT code, 4 runs (165 atoms): 413 to 1,012 s each on 16 vCPUs (AMD EPYC, Intel Xeon)."]}